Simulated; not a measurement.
{"formula": "In4Br7", "space_group": "C2/c", "property": "effective masses", "method": {"name": "r²SCAN+rVV10 without spin–orbit coupling or phonons, as the bare bands' conductivity masses, averaged over each edge's carriers at 300 K", "program": "The DFT code and BoltzTraP2 26.3.1", "known_error": "We have no test on bands as narrow as its holes', whose masses depend strongly on the functional, and whose real carriers often hop as small polarons, while in our tests the electrons' masses of 12 semiconductors were 8% off HSE06's."}, "notes": ["A carrier's mass is the harmonic mean over directions.", "The distance to the next band is the least at one k-point, among the states within 0.1 eV of the edge.", "Spin–orbit coupling on its heavy atoms can change the masses markedly.", "Coordinates of k are in the reciprocal axes of the conventional cell.", "The remaining notes are on the crystal's structure and ground state.", "The gap of a halide in r²SCAN+rVV10 is typically 25 to 35% too narrow, by our tests."], "caution": "Some of these results are doubtful; see the notes after them.", "structure": {"cell": {"a": 13.104, "b": 7.484, "c": 30.871, "beta": 98.24}, "sites": [["In", "4c", 0.25, 0.25, 0], ["In", "4e", 0, 0.1934, 0.25], ["In", "8f", 0.0734, 0.2491, 0.4715], ["In", "8f", 0.1404, 0.2244, 0.6829], ["In", "8f", 0.2102, 0.2444, 0.8734], ["Br", "8f", 0.0156, 0.0109, 0.1492], ["Br", "8f", 0.0682, 0.3028, 0.9493], ["Br", "8f", 0.0738, 0.4696, 0.1626], ["Br", "8f", 0.1579, 0.1602, 0.7643], ["Br", "8f", 0.1589, 0.0257, 0.05], ["Br", "8f", 0.1851, 0.32, 0.34], ["Br", "8f", 0.2091, 0.4725, 0.5506]], "relaxed_in": "r²SCAN+rVV10", "starting_structure": "a calculated one from the Materials Project"}, "values": {"electron_mass_mₑ": 0.84, "electron_masses_by_direction_mₑ": {"along a": 0.6, "along b": 0.68, "normal to the ab plane": 2.4}, "electron_density_of_states_mass_mₑ": 0.81, "effective_density_of_conduction_states_at_300_K_per_cm3": 1.8e+19, "conduction_bottom_at": "Γ", "distance_to_the_next_conduction_band_eV": 0.0, "hole_mass_mₑ": 3.9, "hole_masses_by_direction_mₑ": {"at 29° from the normal to the bc plane": 3.4, "along b": 3.7, "at 7° from [10−1]": 5.0}, "hole_density_of_states_mass_mₑ": 6.1, "effective_density_of_valence_states_at_300_K_per_cm3": 3.8e+20, "valence_top_at": "near k = (0.5, 0, −0.33)", "distance_to_the_next_valence_band_eV": 0.0}, "ground_state": {"method": "r²SCAN+rVV10", "program": "dft", "energy_above_hull_meV_per_atom": 28, "magnetic_order": "none"}, "notes_on_the_results": {"notes": ["A check of the slopes at some points suggests that the interpolation makes the holes about 9% too heavy."]}, "run_times": {"this_property": ["r²SCAN+rVV10 single point with band energies, 6 runs (44 atoms, 9 k-points): from 11 s (bands at 1 k-point) to 4.1 min (bands at 320 k-points) on 16 vCPUs, summing to 15 min.", "BoltzTraP2, band interpolation and Boltzmann transport (44 atoms, 14 bands, 374 irreducible k-points): 3 s on 4 vCPUs (Intel Xeon).", "Together these used 4.0 vCPU-hours."]}}